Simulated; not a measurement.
{"formula": "Ba2Cu3CmO6", "space_group": "P4/mmm", "property": "band gap", "method": {"name": "HSE06, without phonons or spin–orbit coupling", "program": "dft", "known_error": "We have no test on such magnets, and in our tests on four magnetic dioxides of actinides HSE06 missed the measured gap by 0.3 eV on average."}, "notes": ["Whether the gap is direct is judged in the zone of the magnetic cell, which is twice as large as the crystal's primitive cell and folds its bands.", "HSE06 with spin–orbit coupling isn't set up here for magnets.", "The remaining notes are on the crystal's structure and ground state.", "Nearly all the compounds of Cm from which the hull is built are copies of like elements' compounds, so a missing competing phase is likelier than usual.", "Without a U, r²SCAN can turn an insulating oxide or halide with moments into a metal.", "r²SCAN can give a metal moments that are too large, or that the real one lacks, and can choose the wrong order."], "structure": {"cell": {"a": 3.878, "c": 11.966}, "sites": [["Ba", "2g", 0, 0, 0.1921], ["Cu", "1c", 0.5, 0.5, 0], ["Cu", "2h", 0.5, 0.5, 0.359], ["Cm", "1b", 0, 0, 0.5], ["O", "2h", 0.5, 0.5, 0.1499], ["O", "4i", 0, 0.5, 0.3731]], "relaxed_in": "r²SCAN", "starting_structure": "a calculated one, made by putting other elements into a structure from the Materials Project or the Crystallography Open Database, with its cell estimated from like compounds, by learned potentials and a fit to DFT's volumes"}, "values": {"band_gap_eV": 2.15, "gap_type": "indirect", "least_direct_gap_eV": 2.71, "band_gap_with_spin_orbit_eV": null}, "ground_state": {"method": "r²SCAN", "program": "dft", "energy_above_hull_meV_per_atom": 0, "band_gap_eV": 0.0, "band_gap_with_spin_orbit_eV": 0.0, "magnetic_order": "antiferromagnetic"}, "notes_on_the_results": {"notes": ["The structure was relaxed as a metal's, since r²SCAN leaves it no gap."]}, "run_times": {"this_property": ["HSE06 single point with band energies (24 atoms, 75 k-points, bands at 5 k-points, spin-polarised): 16 min on 32 vCPUs (Intel Xeon)."]}}